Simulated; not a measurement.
{"formula": "Sb3TeI7", "space_group": "P3m1", "property": "electric field gradients and quadrupole couplings", "method": {"name": "r²SCAN+rVV10", "program": "dft", "known_error": "In our tests on 74 crystals, 83 quadrupole couplings of various elements lay typically 10% from the measured ones, and within 25% four times in five, though small ones can be far off."}, "notes": ["The gradients are for atoms at rest. Vzz is the tensor's principal value of largest size. A coupling is the size of eQVzz/h, for the isotope's tabulated quadrupole moment Q (Stone, IAEA, INDC(NDS)-0833, 2021). A site's number counts its element's sites in the structure's order.", "Spin–orbit coupling is left out, which can move the gradients at and beside Sb, Te and I. In our tests it moved some heavy elements' by next to nothing, and Bi's in Bi₂Se₃ by over half.", "The remaining notes are on the crystal's structure and ground state.", "The gap of a halide in r²SCAN+rVV10 is typically 25 to 35% too narrow, by our tests.", "With spin–orbit coupling a gap in r²SCAN+rVV10 is usually too narrow, so it needn't be nearer the real one than the gap without."], "values": {"sites": {"Sb": {"Vzz_1e21_V_per_m2": -12.0, "asymmetry": 0.02, "isotope": "121Sb", "quadrupole_coupling_size_MHz": 158, "highest_NQR_line_MHz": 47.4}, "Te": {"Vzz_1e21_V_per_m2": -1.05, "asymmetry": 0.0}, "I1": {"Vzz_1e21_V_per_m2": 4.44, "asymmetry": 0.0, "Vzz_axis": "along c", "isotope": "127I", "quadrupole_coupling_size_MHz": 73.8, "highest_NQR_line_MHz": 22.1}, "I2": {"Vzz_1e21_V_per_m2": -45.6, "asymmetry": 0.16, "Vzz_axis": "at 90° to its shortest bond (to Sb)", "isotope": "127I", "quadrupole_coupling_size_MHz": 758, "highest_NQR_line_MHz": 226}, "I3": {"Vzz_1e21_V_per_m2": -44.3, "asymmetry": 0.29, "Vzz_axis": "at 90° to its shortest bond (to Sb)", "isotope": "127I", "quadrupole_coupling_size_MHz": 737, "highest_NQR_line_MHz": 218}}}, "structure": {"cell": {"a": 8.532, "c": 6.905}, "sites": [["Sb", "3d", 0.1618, 0.8382, 0], ["Te", "1a", 0, 0, 0.2523], ["I", "1b", "1/3", "2/3", 0.7172], ["I", "3d", 0.5028, 0.4972, 0.249], ["I", "3d", 0.8328, 0.1672, 0.7372]], "relaxed_in": "r²SCAN+rVV10", "starting_structure": "a calculated one, made by putting other elements into a structure from the Materials Project or the Crystallography Open Database and relaxing it with the learned potential PET-OMat"}, "ground_state": {"method": "r²SCAN+rVV10", "program": "dft", "energy_above_hull_meV_per_atom": 6, "magnetic_order": "none"}, "notes_on_the_results": {"notes": ["By Löwdin's projections, I1's p orbital along the axis of Vzz holds 1.72 electrons, and the two across it 1.75 each on average; I2's p orbital along the axis of Vzz holds 1.95 electrons, and the two across it 1.63 each on average; I3's p orbital along the axis of Vzz holds 1.95 electrons, and the two across it 1.63 each on average. These counts move charge from anions to cations, so they compare only between sites with like neighbours, and to about 0.03 electron. In our tests such counts followed large changes of a gradient, but not always those of about 10%."]}, "run_times": {"this_property": ["r²SCAN+rVV10 single point with electric field gradients (11 atoms, 150 k-points): 51 s on 4 vCPUs (Intel Xeon).", "r²SCAN+rVV10 single point (11 atoms, 150 k-points): 77 s on 4 vCPUs (Intel Xeon).", "Together these used 8.5 vCPU-minutes."]}}